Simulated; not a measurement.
{"material": "amorphous SiO₂/largely crystalline HfO₂ with an oxide layer of La, at 3.6×10¹⁴ cations/cm²", "family": "thinner and thicker dipole layers between amorphous silica and largely crystalline hafnia", "design": {"dopant": "La", "codopant": null, "share": 50, "cations": 4}, "added_cations_1e14_per_cm2": {"La": 3.63}, "method": "Learned potentials made this structure. NEP89 quenched the two films, and PET-MAD relaxed them, and then, with every mass set to 25 u, melted the middle of the stack at 5000 K, held it at 3200 K for 4.5 ps, cooled it to 1400 K in 9 ps and then to 100 K, and relaxed it. r²SCAN at 500 eV (PAW, Γ point, dipole correction) then relaxed it for up to 12 steps, towards 0.12 eV/Å. Atoms tagged 0 stayed where the potentials put them, and those tagged 2 moved as one body. The undoped stacks' and crystalline oxides' values were calculated beforehand in the DFT code, with the same PAW files. A threshold shift is the vacuum step of a blank, which is the same stack with a layer of HfO₂, less this stack's. The blank's layer has as many cations as this one. What HSE06 adds to the blank is taken from a blank with eight. No cell was tested for whether bonds still join the silica to the hafnia.", "check_against_measurements": "At this dose the method failed its check. With La, Al and Y, mean shifts from the blank were 0.165 V off, where predicting no shift gives 0.166, though the three came out in the measured order. From the stack with no layer, which wasn't the check's zero, they were 0.05 V off. The measured values were interpolated or scaled from other doses, and the other elements and quantities are unchecked at this one. Measured with La alone, in other stacks: −55 mV for each 10¹⁴/cm² (Suarez-Segovia et al., IEEE Electron Device Letters), and −0.35 V from a cap of unknown dose (Sato et al., VLSI Symposium 2008).", "limits": "There is no silicon channel, gate metal or fixed charge, and the layer was put at the interface by hand. The potentials have no explicit long-range electrostatics. PET-MAD's energies favour large dipoles more than r²SCAN's do, so it probably exaggerates differences between layers. The slab's free faces can set its gap. The melt's height is fixed by an assumed volume for each oxide, which the added thickness mostly repeats.", "note": "This is one small glass. Its step scatters from glass to glass by 0.6 to 1.2 V, depending on the layer, so only the mean of many is a prediction. A state's shares are as the DFT code divides it among the atoms, and another division would give other shares.", "zero_of_the_shifts": "The blank only adds HfO₂ to HfO₂, which should shift nothing, yet its vacuum step lies 0.21 ± 0.05 V from that of the stack with no layer, for an unknown cause. So the zero of these shifts is unsure by about that much, and those from the blank were mostly more negative than the measured ones.", "threshold_shift_of_all_cells_V": {"mean": -0.358, "standard_error": 0.069, "cells": 128, "mean_from_the_stack_with_no_layer": -0.145}, "r2SCAN": {"vacuum_step_hafnia_less_silica_eV": -0.985, "slab_gap_eV": 4.207, "highest_filled_state_shares": {"Si": 0.0, "O": 0.95, "Hf": 0.05, "La": 0.0}, "lowest_empty_state_shares": {"Si": 0.0, "O": 0.4, "Hf": 0.59, "La": 0.01}, "threshold_shift_V": -0.082, "largest_force_left_eV_per_angstrom": 0.236, "dopants": {"La": {"effective_coordination_number": 5.14, "oxygen_bond_angstrom": 2.434, "share_of_its_oxygens_on_Si": 0.53, "share_of_its_oxygens_on_Hf": 0.59}}, "Si_O_Si_bridges": 40, "oxygens_on_one_Si": 16, "O_O_bonds": 0}, "structure_from_the_learned_potentials": {"cell_angstrom": [10.5, 10.5, 28.0], "elements": "Si Si Si O O Si O Si O O O O O Si O Si O Si O O O Si O O Si O O O O O Si Si Si O Si Si O Si O O O O Si O Si O O O O O Si Si O O O Si Si O O O Si O O Si O O O O O O O O Hf O O O Hf O O O O O O O O O O O Hf Hf O O O O Hf O Hf Hf Hf Hf Hf O O O O Hf O Hf O Hf Hf O O O O Hf O O Hf O Hf Hf Hf O O Hf Hf O Hf Hf O O O O Hf O O O O O O O O O O O O La La O O La O La", "tags": "1000001001111010101000100000111111001100000110100011111111101111011010001222122122122221111112211121212112121222112111222112211122122121112212211111111111", "positions_angstrom": [[5.361, 5.238, 11.492], [4.351, 6.326, 8.828], [2.448, 8.462, 7.979], [2.838, 4.144, 6.139], [7.627, 9.33, 5.281], [5.653, 1.527, 7.728], [5.216, 0.697, 9.008], [7.677, 0.293, 5.975], [6.146, 0.677, 6.409], [0.045, 9.436, 13.341], [8.598, 3.334, 14.032], [4.222, 5.999, 10.455], [4.535, 4.034, 12.156], [7.079, 5.138, 6.081], [9.744, 3.102, 11.663], [1.261, 4.443, 6.388], [2.379, 10.332, 12.575], [0.442, 7.311, 6.329], [4.495, 9.49, 10.865], [1.574, 8.473, 6.595], [0.241, 3.421, 5.587], [9.214, 2.897, 5.904], [8.818, 5.394, 12.127], [8.537, 1.519, 5.244], [8.112, 7.9, 5.911], [5.745, 7.101, 8.669], [7.882, 7.853, 7.532], [10.353, 6.924, 7.78], [0.826, 6.174, 10.111], [0.586, 0.956, 11.128], [0.727, 7.8, 10.512], [9.607, 1.55, 11.23], [8.074, 7.919, 15.639], [1.66, 7.827, 11.857], [7.291, 6.694, 8.521], [4.309, 4.074, 6.817], [6.586, 7.285, 15.427], [9.469, 4.103, 12.948], [3.362, 9.729, 8.327], [4.557, 2.524, 7.129], [8.149, 4.062, 5.519], [8.451, 0.153, 7.393], [8.473, 1.536, 8.262], [9.796, 8.374, 10.933], [3.977, 10.444, 9.666], [7.405, 5.312, 7.673], [1.442, 8.519, 9.271], [3.285, 7.091, 7.893], [7.002, 2.208, 8.331], [9.685, 7.836, 5.477], [3.594, 9.103, 14.8], [8.228, 5.331, 10.629], [7.953, 6.792, 9.975], [6.711, 4.712, 10.701], [9.305, 4.788, 9.492], [1.521, 9.012, 13.002], [5.294, 9.853, 12.282], [8.954, 1.318, 9.78], [5.161, 0.894, 12.715], [4.376, 4.826, 8.252], [2.105, 1.147, 11.642], [9.181, 6.789, 16.043], [4.232, 8.0, 15.792], [0.065, 5.561, 8.775], [0.984, 4.418, 8.008], [5.66, 6.296, 12.678], [8.321, 8.974, 14.451], [9.368, 2.627, 7.502], [7.17, 3.244, 17.75], [7.318, 6.586, 5.346], [1.026, 5.926, 5.751], [5.529, 4.662, 5.891], [1.625, 0.993, 16.347], [3.93, 6.4, 20.933], [6.417, 1.154, 22.692], [3.93, 9.899, 20.935], [6.015, 1.37, 17.37], [6.46, 6.4, 20.735], [1.212, 6.396, 20.756], [7.849, 8.724, 17.105], [6.416, 4.651, 22.689], [3.618, 1.146, 22.753], [4.984, 8.305, 19.162], [8.857, 8.148, 22.755], [1.172, 4.646, 22.712], [6.417, 8.156, 22.685], [9.187, 2.893, 20.941], [6.324, 1.463, 15.42], [9.364, 9.993, 18.161], [4.882, 6.324, 14.504], [7.072, 6.247, 17.877], [2.444, 1.058, 18.122], [0.369, 4.651, 13.548], [6.459, 9.907, 20.731], [2.469, 6.397, 22.336], [10.102, 2.724, 16.686], [2.476, 6.436, 18.647], [9.229, 6.504, 18.079], [10.304, 1.145, 21.236], [9.066, 2.794, 18.358], [7.71, 9.898, 22.32], [2.256, 4.368, 18.165], [1.214, 9.898, 20.755], [5.517, 4.709, 15.402], [4.302, 6.291, 17.552], [2.469, 2.895, 22.335], [4.631, 8.986, 13.542], [10.302, 4.644, 21.238], [9.778, 8.182, 19.024], [7.71, 6.398, 22.322], [2.469, 9.897, 22.336], [9.186, 9.896, 20.939], [4.561, 2.835, 17.114], [4.792, 4.363, 19.174], [6.462, 2.896, 20.733], [3.405, 2.914, 18.786], [2.42, 8.422, 18.456], [5.156, 9.965, 17.308], [7.71, 2.894, 22.322], [3.617, 8.147, 22.752], [5.048, 4.649, 21.216], [3.693, 9.875, 18.775], [5.765, 4.712, 17.435], [1.214, 2.891, 20.753], [3.932, 2.898, 20.937], [8.726, 9.214, 12.443], [5.708, 7.897, 17.338], [3.162, 0.041, 15.425], [5.047, 8.151, 21.214], [5.049, 1.149, 21.216], [8.775, 0.734, 12.376], [1.173, 8.148, 22.713], [8.856, 4.644, 22.753], [3.068, 5.457, 14.223], [10.303, 8.147, 21.238], [7.983, 0.886, 17.63], [10.051, 1.146, 19.114], [2.221, 8.386, 14.314], [1.173, 1.149, 22.713], [8.859, 1.144, 22.754], [9.581, 4.673, 18.919], [9.187, 6.397, 20.943], [3.616, 4.649, 22.751], [10.42, 10.384, 16.539], [4.792, 1.213, 19.155], [6.79, 9.283, 12.068], [0.8, 6.358, 17.596], [4.422, 2.481, 14.125], [8.537, 1.304, 14.983], [2.366, 2.501, 12.451], [2.132, 2.619, 15.433], [1.111, 4.652, 15.843], [2.964, 1.036, 10.274], [2.264, 4.843, 12.127]]}, "structure_after_r2SCAN": {"cell_angstrom": [10.5, 10.5, 28.0], "elements": "Si Si Si O O Si O Si O O O O O Si O Si O Si O O O Si O O Si O O O O O Si Si Si O Si Si O Si O O O O Si O Si O O O O O Si Si O O O Si Si O O O Si O O Si O O O O O O O O Hf O O O Hf O O O O O O O O O O O Hf Hf O O O O Hf O Hf Hf Hf Hf Hf O O O O Hf O Hf O Hf Hf O O O O Hf O O Hf O Hf Hf Hf O O Hf Hf O Hf Hf O O O O Hf O O O O O O O O O O O O La La O O La O La", "tags": "1000001001111010101000100000111111001100000110100011111111101111011010001222122122122221111112211121212112121222112111222112211122122121112212211111111111", "positions_angstrom": [[5.384, 5.147, 11.418], [4.351, 6.326, 8.828], [2.448, 8.462, 7.979], [2.838, 4.144, 6.139], [7.627, 9.33, 5.281], [5.653, 1.527, 7.728], [5.248, 0.669, 8.992], [7.677, 0.293, 5.975], [6.146, 0.677, 6.409], [0.088, 9.511, 13.353], [9.067, 3.273, 14.146], [4.23, 5.972, 10.44], [4.584, 3.896, 12.005], [7.079, 5.138, 6.081], [9.795, 2.995, 11.621], [1.261, 4.443, 6.388], [2.431, 10.324, 12.604], [0.442, 7.311, 6.329], [4.553, 9.378, 10.776], [1.574, 8.473, 6.595], [0.241, 3.421, 5.587], [9.214, 2.897, 5.904], [8.751, 5.239, 12.114], [8.537, 1.519, 5.244], [8.112, 7.9, 5.911], [5.745, 7.101, 8.669], [7.882, 7.853, 7.532], [10.353, 6.924, 7.78], [0.894, 6.152, 10.08], [0.615, 0.838, 11.051], [0.786, 7.767, 10.489], [9.638, 1.441, 11.194], [8.493, 7.098, 15.323], [1.658, 7.854, 11.846], [7.291, 6.694, 8.521], [4.309, 4.074, 6.817], [6.961, 6.5, 15.262], [9.618, 4.052, 12.867], [3.362, 9.729, 8.327], [4.557, 2.524, 7.129], [8.149, 4.062, 5.519], [8.451, 0.153, 7.393], [8.473, 1.536, 8.262], [9.819, 8.292, 10.808], [4.022, 10.402, 9.65], [7.405, 5.312, 7.673], [1.458, 8.519, 9.259], [3.285, 7.091, 7.893], [7.002, 2.208, 8.331], [9.685, 7.836, 5.477], [3.802, 8.868, 14.708], [8.22, 5.266, 10.596], [7.952, 6.748, 9.98], [6.708, 4.651, 10.588], [9.339, 4.774, 9.483], [1.565, 9.006, 13.033], [5.422, 9.812, 12.133], [8.959, 1.268, 9.756], [5.324, 0.891, 12.366], [4.376, 4.826, 8.252], [2.115, 1.076, 11.604], [9.62, 6.038, 15.849], [4.591, 7.664, 15.475], [0.078, 5.563, 8.77], [0.984, 4.418, 8.008], [5.64, 6.16, 12.644], [8.713, 7.831, 13.931], [9.368, 2.627, 7.502], [7.761, 2.74, 17.232], [7.318, 6.586, 5.346], [1.026, 5.926, 5.751], [5.529, 4.662, 5.891], [1.839, 0.731, 16.432], [4.683, 5.889, 20.547], [7.17, 0.643, 22.306], [4.683, 9.389, 20.549], [6.513, 0.868, 16.984], [7.212, 5.89, 20.349], [1.965, 5.885, 20.37], [8.303, 8.168, 16.628], [7.169, 4.141, 22.304], [4.371, 0.636, 22.367], [5.542, 7.779, 18.798], [9.61, 7.637, 22.37], [1.925, 4.136, 22.326], [7.17, 7.646, 22.299], [9.939, 2.382, 20.555], [6.895, 0.884, 15.072], [9.791, 9.452, 17.87], [5.005, 5.815, 14.504], [7.624, 5.714, 17.663], [2.967, 0.668, 18.076], [0.522, 4.722, 13.293], [7.212, 9.396, 20.345], [3.222, 5.886, 21.95], [10.585, 2.15, 16.562], [3.028, 5.938, 18.25], [9.666, 5.936, 17.911], [11.057, 0.634, 20.85], [9.481, 2.231, 18.223], [8.463, 9.388, 21.934], [2.844, 3.901, 17.914], [1.966, 9.388, 20.369], [5.826, 4.095, 15.001], [4.847, 5.775, 16.978], [3.221, 2.385, 21.95], [4.753, 9.1, 13.439], [11.054, 4.134, 20.852], [10.266, 7.668, 18.699], [8.463, 5.887, 21.937], [3.222, 9.387, 21.95], [9.939, 9.385, 20.553], [5.08, 2.334, 16.768], [5.483, 3.909, 18.781], [7.214, 2.386, 20.347], [4.02, 2.456, 18.49], [2.994, 7.938, 18.106], [5.638, 9.49, 16.963], [8.462, 2.384, 21.936], [4.37, 7.636, 22.366], [5.801, 4.139, 20.83], [4.19, 9.431, 18.446], [6.36, 4.233, 17.005], [1.967, 2.381, 20.368], [4.685, 2.388, 20.551], [8.81, 9.006, 12.337], [6.187, 7.498, 16.962], [3.383, -0.335, 15.58], [5.8, 7.64, 20.828], [5.802, 0.639, 20.83], [8.828, 0.611, 12.328], [1.926, 7.638, 22.327], [9.609, 4.134, 22.368], [3.185, 5.034, 14.227], [11.055, 7.637, 20.852], [8.38, 0.36, 17.629], [10.697, 0.596, 18.732], [2.37, 8.253, 14.218], [1.926, 0.638, 22.327], [9.612, 0.633, 22.368], [10.14, 4.104, 18.622], [9.94, 5.886, 20.558], [4.369, 4.138, 22.365], [10.802, 9.893, 16.269], [5.429, 0.72, 18.81], [6.9, 9.177, 11.956], [1.311, 5.878, 17.346], [4.562, 2.222, 13.994], [9.086, 1.098, 14.768], [2.329, 2.454, 12.375], [2.425, 2.211, 15.312], [1.269, 4.25, 15.576], [3.009, 0.981, 10.265], [2.382, 4.739, 11.972]]}, "run_times": ["melt and quench of 2 cells with the learned potential PET-MAD, 64 runs (154 atoms): 1,943 to 4,357 s each on 4 vCPUs (AMD EPYC, Intel Xeon).", "r²SCAN relaxation, 128 runs (154 atoms): 103 to 865 s each on 16 vCPUs (AMD EPYC, Intel Xeon).", "HSE06 single point, 4 runs (154 atoms): 361 to 417 s each on 16 vCPUs (AMD EPYC)."]}